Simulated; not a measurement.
{"material": "amorphous Hf₆₂Zr₂₁Al₁₇ oxide", "family": "amorphous high-κ oxides", "design": {"base": "Hf", "second": "Al", "second_percent": 17, "third": "Zr", "third_percent": 21, "fourth": null, "fourth_percent": 0, "nitrogen": 0}, "nominal_atomic_percent": {"Al": 5.83, "Hf": 21.27, "O": 65.69, "Zr": 7.2}, "method": "One cell of this glass, which learned potentials quenched from the melt and DFT then relaxed. One cell's values scatter about the glass's. Springs kept the hot anions from pairing. So fast a quench leaves more disorder than a real glass has, and the composition may really crystallise or unmix. VASP then calculated the cells in r²SCAN+rVV10 at one k-point, without spin. A cell counts as relaxed if no force is over 0.15 eV/Å. A learned potential proposes how the ions follow a strain or a field, and directions in which it slides are pinned. That can leave one cell's modulus a fifth too high. The moduli are Voigt's averages, an upper bound. Neighbours are counted within 1.32 times the cation's usual distance to its three nearest anions, and their means are over the cations. The mean bond length averages each kind of bond's median. The formation energy is from the elements' crystals and molecules, whose runs had their own cutoff and k-meshes, with no correction. The electrons' responses are plain r²SCAN's. The spectrum is of independent electrons on a finer mesh, with the empty bands raised by HSE06's shift. Tauc's line is fitted where α is 30,000 to 200,000 per cm, and no gap is given where it ends well below the cells' lowest transitions. The index is at 633 nm, from ε∞ in a finite field, with that spectrum's dispersion.", "check_against_measurements": {"summary": "Against measurements on dense films and bulk glasses of oxides and oxynitrides, this method's mean error, and its root-mean-square error in a change, were: density 1% low and 5% (45 cases); Young's modulus 18% low and 21% (29 cases); index 1% high and 3% (34 cases); dielectric constant κ 3% low and 37% (76 cases); Tauc gap 13% low and 23% (31 cases, and 1 with no value). Over amorphous materials of all sorts, they were 1% high and 2% for 50 bond lengths, and 1% high and 13% for 53 coordination numbers. No formation energy or thermal conductivity was compared.", "properties": {"density": {"bar": "met", "least_change_taken_as_resolved": "12%"}, "Young's modulus": {"bar": "missed, with an error in a change of 21% (23% among films), against a bar of 11% and 64% for predicting no change", "least_change_taken_as_resolved": "26%"}, "refractive index": {"bar": "missed, with an error in a change of 4.1% among films, against a bar of 3.5% and 19% for predicting no change", "least_change_taken_as_resolved": "7%"}, "dielectric constant κ": {"bar": "missed, with an error in a change of 37% (45% among films), against a bar of 15% and 90% for predicting no change", "least_change_taken_as_resolved": "57%"}, "Tauc gap": {"bar": "missed, with an error in a change of 23%, against a bar of 9% and 39% for predicting no change", "least_change_taken_as_resolved": "26%"}, "mean bond length": {"bar": "missed, with an error in a change of 2.7% among films, against a bar of 2% and 22% for predicting no change", "least_change_taken_as_resolved": "4%"}, "mean coordination number": {"bar": "missed, with an error in a change of 13% (15% among films), against a bar of 10% and 69% for predicting no change", "least_change_taken_as_resolved": "17%"}}}, "atoms_in_the_cell": {"Al": 6, "Hf": 21, "O": 65, "Zr": 7}, "density_g_per_cm3": 7.945, "youngs_modulus_gpa": 153.223, "mean_coordination": 6.265, "mean_bond_length_angstrom": 2.083, "formation_energy_ev_per_atom": -3.629, "static_dielectric_constant": 20.22, "refractive_index": 2.081, "tauc_gap_ev": 5.192, "bulk_modulus_gpa": 150.241, "shear_modulus_gpa": 57.602, "electronic_dielectric_constant": 4.206, "hse06_gap_between_levels_at_gamma_ev": 4.993, "failures": [], "structure_from_the_learned_potential": {"cubic_cell_side_angstrom": 10.55, "positions_angstrom": {"Al": [[7.92, 9.688, 9.337], [5.79, 8.161, 7.98], [10.102, 4.828, 8.149], [0.698, 7.273, 6.152], [0.065, 9.336, 2.786], [3.386, 8.785, 6.169]], "Hf": [[2.58, 6.721, 1.229], [7.839, 5.86, 9.688], [7.778, 2.346, 10.463], [9.446, 9.78, 5.514], [4.438, 0.58, 0.109], [5.069, 4.364, 0.555], [5.606, 7.811, 0.625], [1.604, 10.342, 8.13], [7.783, 9.601, 2.263], [4.809, 9.085, 3.502], [5.762, 2.979, 8.16], [10.416, 8.131, 10.521], [2.283, 2.936, 8.851], [4.703, 5.834, 5.4], [1.879, 0.432, 4.474], [2.61, 3.476, 2.584], [6.397, 0.118, 5.979], [4.318, 2.754, 5.45], [7.859, 6.851, 5.886], [10.489, 4.222, 0.638], [0.297, 0.872, 0.443]], "O": [[10.312, 3.506, 6.954], [6.369, 8.175, 2.472], [4.091, 3.629, 9.362], [9.191, 10.534, 3.537], [6.724, 9.676, 7.982], [1.568, 7.143, 10.005], [5.777, 1.656, 4.803], [0.992, 6.243, 4.731], [5.055, 1.486, 7.066], [1.041, 4.467, 9.338], [9.59, 2.367, 1.174], [6.479, 5.884, 1.086], [9.612, 6.246, 0.115], [6.574, 4.272, 9.603], [2.536, 2.943, 6.849], [6.428, 6.185, 4.399], [3.178, 4.441, 4.608], [7.206, 9.173, 0.33], [8.861, 0.712, 9.611], [7.686, 2.459, 8.155], [4.77, 0.145, 2.04], [9.133, 3.95, 9.656], [0.892, 0.572, 2.459], [3.724, 7.472, 4.947], [1.529, 2.758, 0.835], [0.948, 7.888, 1.962], [2.605, 10.488, 6.343], [4.009, 6.339, 10.197], [9.104, 8.419, 9.128], [9.186, 8.033, 2.95], [6.45, 7.242, 9.326], [3.114, 1.965, 3.935], [4.903, 9.475, 5.574], [0.635, 1.614, 8.903], [5.943, 1.602, 9.871], [4.611, 9.285, 10.164], [3.661, 5.064, 1.872], [2.962, 9.655, 3.675], [0.721, 5.874, 7.261], [6.725, 3.386, 1.454], [6.542, 10.355, 3.725], [9.164, 4.813, 2.151], [4.236, 2.587, 1.445], [8.289, 0.841, 6.146], [8.539, 5.764, 7.784], [9.642, 7.824, 6.169], [7.433, 0.99, 1.536], [3.177, 5.581, 6.91], [8.008, 2.857, 3.759], [0.616, 9.212, 4.529], [5.472, 3.797, 3.711], [8.811, 5.627, 4.526], [1.113, 9.756, 9.997], [2.981, 1.013, 9.285], [0.779, 3.466, 3.847], [1.791, 8.259, 7.13], [6.014, 6.875, 6.771], [7.588, 8.864, 5.53], [4.042, 8.254, 7.82], [9.774, 9.754, 1.149], [0.083, 1.272, 5.195], [5.377, 4.121, 6.536], [1.202, 5.272, 1.912], [3.967, 7.875, 1.945], [10.349, 10.339, 7.324]], "Zr": [[10.211, 6.29, 3.144], [2.824, 6.717, 8.445], [1.435, 4.423, 5.739], [9.754, 2.046, 3.51], [5.97, 1.791, 2.773], [9.452, 1.729, 7.546], [7.268, 4.733, 3.174]]}}, "structure_relaxed_by_dft": {"cubic_cell_side_angstrom": 10.531, "positions_angstrom": {"Al": [[7.905, 9.681, 9.313], [5.771, 8.133, 7.94], [10.076, 4.834, 8.146], [0.698, 7.265, 6.132], [0.063, 9.319, 2.777], [3.379, 8.751, 6.144]], "Hf": [[2.581, 6.713, 1.215], [7.824, 5.862, 9.686], [7.766, 2.354, 10.459], [9.427, 9.759, 5.51], [4.436, 0.579, 0.117], [5.059, 4.373, 0.555], [5.592, 7.808, 0.606], [1.618, 10.329, 8.103], [7.768, 9.591, 2.259], [4.809, 9.037, 3.512], [5.763, 2.976, 8.154], [10.401, 8.115, 10.501], [2.273, 2.93, 8.897], [4.719, 5.765, 5.327], [1.866, 0.424, 4.447], [2.619, 3.486, 2.601], [6.384, 0.121, 5.968], [4.269, 2.713, 5.484], [7.841, 6.844, 5.875], [10.481, 4.214, 0.646], [0.291, 0.862, 0.419]], "O": [[10.294, 3.524, 6.939], [6.36, 8.165, 2.452], [4.094, 3.623, 9.357], [9.175, 10.52, 3.534], [6.703, 9.656, 7.969], [1.577, 7.148, 9.975], [5.764, 1.676, 4.809], [0.994, 6.224, 4.726], [5.037, 1.476, 7.077], [1.042, 4.485, 9.324], [9.581, 2.359, 1.174], [6.493, 5.892, 1.063], [9.612, 6.227, 0.126], [6.578, 4.254, 9.597], [2.516, 2.925, 6.879], [6.439, 6.227, 4.366], [3.152, 4.395, 4.588], [7.182, 9.173, 0.318], [8.85, 0.715, 9.6], [7.686, 2.464, 8.137], [4.768, 0.141, 2.042], [9.122, 3.952, 9.646], [0.883, 0.562, 2.455], [3.741, 7.434, 4.915], [1.544, 2.746, 0.782], [0.937, 7.874, 1.947], [2.608, 10.473, 6.312], [4.01, 6.305, 10.18], [9.073, 8.39, 9.118], [9.164, 8.027, 2.958], [6.425, 7.223, 9.291], [3.122, 1.945, 3.919], [4.898, 9.445, 5.581], [0.631, 1.614, 8.874], [5.947, 1.595, 9.863], [4.584, 9.272, 10.133], [3.667, 5.071, 1.884], [2.968, 9.627, 3.676], [0.722, 5.883, 7.268], [6.708, 3.396, 1.466], [6.529, 10.336, 3.737], [9.163, 4.795, 2.15], [4.24, 2.599, 1.457], [8.268, 0.84, 6.131], [8.521, 5.759, 7.772], [9.626, 7.806, 6.156], [7.422, 1.0, 1.547], [3.141, 5.561, 6.84], [7.972, 2.849, 3.754], [0.617, 9.187, 4.515], [5.45, 3.872, 3.761], [8.806, 5.61, 4.521], [1.095, 9.736, 9.962], [2.966, 1.003, 9.291], [0.777, 3.439, 3.817], [1.789, 8.249, 7.103], [5.997, 6.841, 6.74], [7.566, 8.858, 5.529], [4.024, 8.213, 7.799], [9.746, 9.736, 1.145], [0.075, 1.273, 5.205], [5.333, 4.109, 6.539], [1.216, 5.259, 1.908], [3.96, 7.868, 1.933], [10.335, 10.317, 7.31]], "Zr": [[10.202, 6.28, 3.141], [2.806, 6.675, 8.413], [1.431, 4.418, 5.765], [9.725, 2.048, 3.495], [5.955, 1.792, 2.786], [9.448, 1.734, 7.503], [7.261, 4.738, 3.17]]}}, "run_times": ["melt and quench on the learned potential PET-MAD-S 1.6 (with VASP's single points, to correct its pressure), 6 runs (97 to 99 atoms): 5,259 to 10,462 s each on 4 vCPUs (AMD EPYC).", "r²SCAN+rVV10 relaxation in VASP, 6 runs (97 to 99 atoms): 235 to 561 s each on 16 vCPUs (AMD EPYC, Intel Xeon).", "r²SCAN response to a field in VASP, 4 runs (99 atoms): 1,189 to 1,551 s each on 16 vCPUs (AMD EPYC, Intel Xeon).", "r²SCAN+rVV10 force constants in VASP, 4 runs (99 atoms): 326 to 1,292 s each on 16 vCPUs (AMD EPYC, Intel Xeon).", "r²SCAN+rVV10 elastic constants in VASP, 6 runs (97 to 99 atoms): 775 to 1,375 s each on 16 vCPUs (AMD EPYC, Intel Xeon).", "HSE06 levels in VASP, 4 runs (99 atoms): 188 to 300 s each on 16 vCPUs (AMD EPYC, Intel Xeon).", "r²SCAN optical spectrum in VASP, 4 runs (99 atoms): 513 to 1,183 s each on 16 vCPUs (AMD EPYC, Intel Xeon)."]}